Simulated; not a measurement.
{"formula": "Sr2CaWO6", "space_group": "P2_1/c", "property": "relaxed structure and ground state", "method": {"name": "revPBE", "program": "dft", "in_general": "The crystal is relaxed with density functional theory in a plane-wave PAW code, using revPBE, a GGA functional, with spin. DFT starts from a learned potential's guess (PET-MAD or PET-OMat) where that lies near the starting structure, and from the starting structure too where the guess goes far. A few collinear magnetic orders are tried wherever a moment survives, and the relaxation keeps the starting symmetry unless such an order lowers it. All this is at 0 K, for perfectly ordered crystals, without zero-point energy, spin–orbit coupling, a Hubbard U or long-range dispersion forces."}, "values": {"volume_Å3_per_atom": 14.54, "density_g_per_cm3": 5.66, "formation_energy_eV_per_atom": -2.647, "band_gap_eV": 3.15, "least_direct_gap_eV": 3.2, "magnetic_order": "none"}, "structure": {"cell": {"a": 5.841, "b": 5.979, "c": 10.188, "beta": 125.2}, "sites": [["Sr", "4e", 0.2379, 0.0436, 0.7481], ["Ca", "2a", 0, 0, 0], ["W", "2d", 0.5, 0, 0.5], ["O", "4e", 0.192, 0.1865, 0.4596], ["O", "4e", 0.2681, 0.734, 0.4502], ["O", "4e", 0.3593, 0.0298, 0.2747]], "relaxed_in": "revPBE", "starting_structure": "a measured one from the Crystallography Open Database", "before_relaxation": {"space_group": "P2_1/c", "cell": {"a": 5.8, "b": 5.813, "c": 10.047, "beta": 125.23}, "sites": [["Sr", "4e", 0.2488, 0.0358, 0.7498], ["Ca", "2a", 0, 0, 0], ["W", "2d", 0.5, 0, 0.5], ["O", "4e", 0.181, 0.169, 0.458], ["O", "4e", 0.299, 0.717, 0.46], ["O", "4e", 0.355, 0.018, 0.276]]}}, "measured": ["Measured at 293 K: a = 5.800 Å, b = 5.813 Å, c = 10.047 Å and β = 125.23° (Madariaga et al., Acta Crystallographica B, 2010; COD 2104688). The relaxed volume is 5.1% larger. In the measured cell, the relaxed fractional coordinates put every atom within 0.18 Å of its measured place."], "notes_on_the_results": {"notes": ["Relaxed Sr₂CaWO₆: space group P2_1/c, 20 atoms in the primitive cell, 14.54 Å³ per atom, 5.66 g/cm³", "Neighbours: Sr has 8 O at 2.53 to 2.97 Å [2 more O at 3.39 to 3.48 Å]. Ca has 6 O (4 at 2.34 and 2 at 2.36 Å) [CaO₆ octahedron, angles 87 to 93°]. W has 6 O (4 at 1.95 and 2 at 1.96 Å) [WO₆ octahedron]. O1 has 1 W at 1.95 Å, 1 Ca at 2.34 Å and 3 Sr (1 at 2.56, 1 at 2.83 and 1 at 2.92 Å). O2 has 1 W at 1.96 Å, 1 Ca at 2.36 Å and 3 Sr (1 at 2.57, 1 at 2.77 and 1 at 2.97 Å). O3 has 1 W at 1.95 Å, 1 Ca at 2.34 Å and 2 Sr at 2.53 and 2.62 Å. The shortest Sr–Ca distance is 3.42 Å and Sr–W 3.44 Å.", "DFT ends in this structure both from the starting structure and from a learned potential's guess.", "Formation energy: −2.647 eV per atom, from fcc Sr (space group Fm-3m, ferromagnetic in revPBE, unlike the real metal), fcc Ca (space group Fm-3m), bcc W (space group Im-3m) and O₂ molecules.", "Magnetism: no moments survive from a start with parallel spins.", "Band gap (revPBE): 3.15 eV, indirect, from a point near k = (0.03, 0.37, 0.26) to Γ. The least direct gap is 3.20 eV, at Γ. Here k is in the reciprocal axes of the conventional cell."]}, "run_times": {"this_calculation": ["revPBE single point, 3 runs (20 atoms): from 12 s (36 k-points, spin-polarised) to 18 s (140 k-points) on 4 vCPUs (AMD EPYC), summing to 42 s.", "revPBE relaxation, 2 runs (20 atoms): 15 s (36 k-points, 6 steps) and 15 s (24 k-points, 5 steps) on 4 vCPUs.", "revPBE single point with band energies, 2 runs (20 atoms, 36 k-points): 10 s (bands at 57 k-points) and 36 s (bands at 97 k-points) on 16 vCPUs.", "Together these used 17 vCPU-minutes."]}}